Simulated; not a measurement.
{"formula": "Ba2LaNbO6", "space_group": "C2/m", "property": "point defect", "of": {"defect": "Y on Ba's site"}, "method": {"name": "HSE06 supercell at one k-point, with the atoms held where r²SCAN left them after a search in PBEsol, and corrected for its size", "program": "VASP 6.6.1, with our DFT code for the band gap and the permittivities, and pydefect 0.10.1 for the correction"}, "notes": ["Charges from +1 to −1 were calculated, in a supercell of 60 atoms whose images lie 10.5 Å apart. There, at one mean-value k-point, away from Γ, VASP relaxed ten defect structures with PBEsol, and then, with r²SCAN, the best at each charge that the defect held. A relaxation stops, often at its first step in the second functional, once it is predicted to gain under 4 meV more in the first or 8 meV in the second, and that gain is counted. One that runs out of steps may have up to 50 meV left. The size correction (after Kumagai and Oba) uses a static permittivity of 35 to 61 by axis.", "Only the nearest neighbours are listed, so longer bonds may be left out.", "In such a compound of Nb, HSE06's gap may be too wide as well as too narrow, and the levels' depths err with it.", "The remaining notes are on the crystal's structure and ground state.", "In a wide-gap oxide of Ti, V, Nb, Ta, Mo or W, the gap in r²SCAN is typically 0 to 15% below the measured edge of absorption, by our tests."], "caution": "Some of these results are doubtful; see the notes after them.", "values": {"host_band_gap_eV": 4.58, "stable_charges": [1, 0], "further_charges_may_be_stable": true, "transition_levels": [{"charges": "+1/0", "above_valence_band_eV": 4.17, "below_conduction_band_eV": 0.41}]}, "structure": {"cell": {"a": 10.529, "b": 6.092, "c": 6.171, "beta": 125.13}, "sites": [["Ba", "4i", 0.2478, 0, 0.7407], ["La", "2a", 0, 0, 0], ["Nb", "2d", 0, 0.5, 0.5], ["O", "4i", 0.2738, 0, 0.2012], ["O", "8j", 0.0402, 0.2687, 0.3152]], "relaxed_in": "r²SCAN", "starting_structure": "a measured one from the Crystallography Open Database"}, "ground_state": {"method": "r²SCAN", "program": "our DFT code", "energy_above_hull_meV_per_atom": 0, "magnetic_order": "none"}, "notes_on_the_results": {"notes": ["VASP then ran HSE06 on two of the defect's structures and on the perfect cell, with the atoms held. Those are the states that were stable in r²SCAN or might become so, and the hybrid hasn't tested any other charge. The valence-band top is the perfect cell's highest level, moved by r²SCAN's step from its k-point to the true top, and the gap of 4.6 eV is HSE06's by our DFT code.", "As the Fermi level rises through the gap, the defect's charge goes from +1 to 0. (+1/0) lies 4.17 eV above the valence-band top and 0.41 eV below the conduction-band bottom. No negative state was found to be stable in the gap (but no starting structure put a second electron into the first one's distortion).", "Counting from the valence-band top, the study from r²SCAN's energies, in the same gap, has (+1/0) at 4.01 eV. That study's energy at a charge of 0 isn't plain r²SCAN's, whose self-interaction tends to spread a carrier. The trapped electron's energy is taken from its orbital, as calculated in the same structure without that carrier.", "At a charge of +1, it has 6 O at 2.28 to 3.26 Å, where Ba had 9 O at 2.69 to 3.28 Å (of which 3 O are now 3.36 to 3.54 Å away), and lies 0.3 Å off the site. At a charge of 0, with one unpaired electron and 85% of the atoms' spin on one Nb, it has 5 O at 2.28 to 2.35 Å, where Ba had 9 O at 2.69 to 3.28 Å (of which 4 O are now 3.32 to 3.57 Å away), and lies 0.3 Å off the site.", "With self-interaction taken out, the study in r²SCAN traps an electron 0.57 eV from the conduction-band bottom, at a charge of 0. Methods can differ by half an eV or more on such a carrier, even on one structure.", "At a charge of −1 the extra electrons spread widely from each of the search's usual starting structures that settled in PBEsol, whose conduction band lies too low. A DX centre isn't ruled out."], "on_the_method": {"known_error": "Twenty donors' levels were 0.13 eV from measured ones on average, but the eight deeper than 0.1 eV were 0.3 off and the worst 1.2."}}, "run_times": {"this_property": ["Our DFT code, r²SCAN single point (10 atoms, 60 k-points): 10 s on 4 vCPUs (Intel Xeon).", "Our DFT code, HSE06 single point with band energies (10 atoms, 3×3×3 k-mesh, bands at 6 k-points): 24 s on 16 vCPUs (AMD EPYC).", "Our DFT code, r²SCAN single point with band energies (10 atoms, 5×5×5 k-mesh, bands at 4 k-points): 19 s on 4 vCPUs (Intel Xeon).", "Our DFT code, r²SCAN DFPT Γ-point phonons, permittivity and Born charges with their ground state (10 atoms, 60 k-points, further k-points of its own for the field's response): 18 s on 16 vCPUs (AMD EPYC).", "pydefect, finite-size charge corrections, 18 runs: 2 to 3 s each on 4 vCPUs, summing to 37 s.", "Its runs, timed or not, include those on the perfect crystal, and the semilocal search for the defect's structures."]}}